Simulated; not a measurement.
{"formula": "Fe2VSi", "space_group": "Fm-3m", "property": "orbital make-up of the electronic states", "method": {"name": "r²SCAN, with Löwdin's projections of the states", "program": "our DFT code", "known_error": "In our tests on 61 crystals, our DFT code and VASP agreed within 0.05 eV on a centre and 1 point on a share nine times in ten, but another choice of orbitals often changes a share by 10 to 60% of itself, and typically moves a centre by 0.1 eV, or by 0.3 for an early metal's d and 0.7 for a metal's p."}, "notes": ["Our DFT code projects the states on free atoms' orbitals, made orthogonal by Löwdin's method, and our own script averages over energy, so counts and shares are approximate.", "A shell's centre is the mean energy of the middle 80% of its filled states, over all its element's atoms, and its marks are the means around their 10% and 90% points. Its count includes its share of the bonds, so a formally empty shell has one too.", "Energies are from the Fermi level, and states are counted down to −12 eV, or −17 for V 3d and Si 3p. A shell may have gaps between its marks, so its centre is a mean and needn't be a level. Weight in a distant band can pull a mark far out, and the centre too.", "Densities of states are of both spins, and are converged to about 5%, except beside narrow peaks and in dips. Those at the Fermi level are averaged over about 0.1 eV, so beside a steep edge they take in its tail.", "The rest of the states lies in shells that aren't named, such as most elements' outer s, or in no orbital, as between the atoms. Most metals' empty p shells aren't projected on, so their neighbours' counts and shares take in part of that weight.", "The remaining notes are on the crystal's structure and ground state.", "r²SCAN can give a metal moments that are too large, or that the real one lacks, and can choose the wrong order."], "caution": "The crystal's structure or ground state is in some doubt; see the notes after the results.", "structure": {"cell": {"a": 5.629}, "sites": [["Fe", "8c", 0.25, 0.25, 0.25], ["V", "4a", 0, 0, 0], ["Si", "4b", 0.5, 0.5, 0.5]], "relaxed_in": "r²SCAN", "starting_structure": "a calculated one from the Materials Project"}, "values": {"filled_shells": {"Fe 3d": {"electrons_per_atom": 7.0, "centre_eV": -2.44, "lower_mark_eV": -4.7, "upper_mark_eV": -0.9}, "V 3d": {"electrons_per_atom": 3.9, "centre_eV": -2.89, "lower_mark_eV": -5.5, "upper_mark_eV": -1.3}, "Si 3p": {"electrons_per_atom": 3.2, "centre_eV": -4.92, "lower_mark_eV": -6.8, "upper_mark_eV": -2.3}}, "states_at_the_fermi_level_per_eV_per_atom": 0.36, "mean_states_per_eV_per_atom_in_ranges_from_the_fermi_level": {"−1.5 to 0 eV": 0.79, "−0.3 to 0 eV": 0.33, "0 to 0.3 eV": 0.45, "0 to 1.5 eV": 0.98}, "shares_at_the_fermi_level_percent": {"Fe 3d": 53, "V 3d": 33, "Si 3p": 7, "the rest": 7}, "states_at_the_fermi_level_per_eV_per_atom_of_its_element": {"Fe 3d": 0.38, "V 3d": 0.47, "Si 3p": 0.11}}, "ground_state": {"method": "r²SCAN", "program": "our DFT code", "energy_above_hull_meV_per_atom": 0, "magnetic_order": "antiferromagnetic"}, "notes_on_the_results": {"notes": ["Within 1.5 eV of the Fermi level the density of states, per eV and atom and averaged over about 0.1 eV, is highest (2.43) at the upper end of that range. Within 1.5 eV of the Fermi level it is lowest (0.31) at −0.15 eV.", "The remaining notes are on the crystal's structure and ground state.", "In its magnetic order, a distortion strains the crystal by up to 2.4%, which is averaged out in the structure that is given."]}, "run_times": {"this_property": ["Our DFT code, r²SCAN single point with density of states (8 atoms, 567 k-points, 3,072-point k-mesh for the density of states, spin-polarised): 14 s on 16 vCPUs (AMD EPYC)."]}}